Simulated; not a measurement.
{"formula": "MnTaO4", "space_group": "C2/m", "property": "lattice thermal conductivity", "of": {"temperature_K": 300}, "method": {"name": "the phonons' Boltzmann equation with three-phonon, four-phonon and isotope scattering but none by spins, and wave-like tunnelling between branches, on forces from r²SCAN+U", "program": "The DFT code, phono3py 4.13 and FourPhonon 1.3, with our own scripts for the force constants", "known_error": "In our test of r²SCAN near 300 K on 44 crystals that are bonded in three dimensions, it lay typically 13% above single crystals' measured values and 50% above polycrystals', and one in ten was off by a factor of 2. None of those was a metal or a magnet, or held hydrogen."}, "notes": ["The crystal is taken as perfectly ordered, and any mixing of its elements on one kind of site, as in a solid solution, would usually lower the conductivity, and greatly if their masses differ widely.", "The conductivity is a mean over directions, for the perfect lattice as it is at 0 K, whether or not that survives to this temperature.", "The force constants were fitted to the forces in 118 randomly displaced supercells, with Born charges found by perturbation theory with PBEsol+U, on the crystal as relaxed in that, with a U of 3.9 eV on Mn.", "The forces are those of the antiferromagnetic state that was calculated, at 0 K. Heat that the spins carry is left out, and so is their scattering of phonons. That scattering would lower the lattice's part, above all where the spins are disordered. In our test at 300 K, MnF₂, MnO and MnTe, and NiO and Fe₂O₃ with a U, came out at 0.7 to 1.4 times their measured conductivities, but Cr₂O₃ at 3.4 times.", "The strongest bonds set the cubic forces' share, which says little of a loosely held atom.", "The carriers' medians are weighted by the heat that each mode carries, and that of the free path needn't be the product of the other two. These medians follow whichever modes still carry the heat, so more scattering can raise them.", "The carriers' speed along a direction is only its part that way, and the figures that name no direction are of the mean.", "Branches are counted from the lowest at each wavevector.", "The phonons' mesh has 546 wavevectors, and a listed mode's share of the heat is that of all its equivalent wavevectors together. The modes nearest Γ also stand for the longer waves that the mesh misses, so their shares, and those of the lowest frequencies, depend on the mesh.", "Tunnelling between branches is in the conductivity, and is left out of the shares of the heat and of the medians.", "The heat capacity and the diffusivity too are the vibrations' alone.", "Wavevectors q are in the reciprocal axes of the conventional cell.", "The values leave out spin–orbit coupling.", "The remaining notes are on the crystal's structure and ground state.", "In our tests on oxides, the gap in r²SCAN with a U missed measured ones by 0.5 eV on average, and was about as often too wide as too narrow.", "r²SCAN+U can choose the wrong magnetic order, or give one to a crystal that really has none."], "caution": "The crystal's structure or ground state is in some doubt; see the notes after the results.", "values": {"conductivity_W_per_m_K": 7.6, "conductivity_by_axis_W_per_m_K": {"a": 4.8, "b": 9.9, "c": 7.4}, "principal_conductivities_W_per_m_K": [4.8, 8.0, 9.9], "isotopically_pure_conductivity_W_per_m_K": 7.6, "conductivity_in_100_nm_grains_W_per_m_K": 4.8, "conductivity_by_axis_within_one_100_nm_grain_W_per_m_K": {"a": 3.1, "b": 6.5, "c": 4.4}, "frequency_below_which_heat_is_carried_in_100_nm_grains_cm-1": {"50%": 85, "90%": 276}, "percent_of_heat_by_the_lowest_three_branches_in_100_nm_grains": 65, "lattice_thermal_diffusivity_mm2_per_s": 3.1, "isochoric_heat_capacity_MJ_per_m3_K": 2.44, "heat_carriers": {"median_free_path_nm": 47, "median_speed_km_per_s": 2.9, "median_lifetime_ps": 11, "percent_of_heat_capacity_that_carries_half_the_heat": 0.79}, "heat_carriers_along_the_best_direction": {"median_speed_km_per_s": 2.8, "median_lifetime_ps": 8.2, "percent_of_heat_capacity_that_carries_half_the_heat": 0.75}, "heat_carriers_along_the_worst_direction": {"median_speed_km_per_s": 2.3, "median_lifetime_ps": 11, "percent_of_heat_capacity_that_carries_half_the_heat": 0.39}, "frequency_below_which_heat_is_carried_cm-1": {"50%": 63, "90%": 180}, "percent_of_heat_by_frequency_cm-1": {"0 to 50": 38, "50 to 100": 39, "100 to 150": 11, "150 to 200": 3, "200 to 250": 2, "250 to 300": 2, "300 to 350": 1, "over 350": 4}, "percent_of_heat_by_branch": {"1": 26, "2": 34, "3": 17, "4": 6, "5": 3, "6": 1, "7 to 36": 12}, "modes_that_carry_the_most_heat": [{"branch": 1, "at": "q = (0, 1/13, 0)", "equivalent_wavevectors": 2, "frequency_cm-1": 18, "speed_km_per_s": 2.8, "lifetime_ps": 240, "percent_of_heat": 3.9}, {"branch": 2, "at": "q = (0, 1/13, 0)", "equivalent_wavevectors": 2, "frequency_cm-1": 19, "speed_km_per_s": 3.0, "lifetime_ps": 210, "percent_of_heat": 3.9}, {"branch": 1, "at": "q = (1/3, 0, 0)", "equivalent_wavevectors": 2, "frequency_cm-1": 24, "speed_km_per_s": 2.6, "lifetime_ps": 150, "percent_of_heat": 3.0}, {"branch": 2, "at": "q = (0, 0, 1/7)", "equivalent_wavevectors": 2, "frequency_cm-1": 21, "speed_km_per_s": 2.6, "lifetime_ps": 150, "percent_of_heat": 2.6}, {"branch": 1, "at": "q = (0, 1/13, 1/7)", "equivalent_wavevectors": 4, "frequency_cm-1": 27, "speed_km_per_s": 2.7, "lifetime_ps": 82, "percent_of_heat": 2.5}, {"branch": 2, "at": "q = (1/3, 1/13, −1/7)", "equivalent_wavevectors": 4, "frequency_cm-1": 43, "speed_km_per_s": 4.6, "lifetime_ps": 27, "percent_of_heat": 2.5}, {"branch": 1, "at": "q = (0, 0, 1/7)", "equivalent_wavevectors": 2, "frequency_cm-1": 20, "speed_km_per_s": 2.6, "lifetime_ps": 130, "percent_of_heat": 2.1}, {"branch": 3, "at": "q = (0, 0, 1/7)", "equivalent_wavevectors": 2, "frequency_cm-1": 58, "speed_km_per_s": 7.3, "lifetime_ps": 16, "percent_of_heat": 2.1}], "heat_capacity_weighted_anharmonic_linewidth_percent_of_frequency": 2.7, "cubic_forces_at_classical_thermal_displacements_percent_of_harmonic": 14, "four_phonon_percent_of_heat_carrying_phonons_scattering": 6, "tunnelling_percent_of_conductivity": 6}, "structure": {"cell": {"a": 13.091, "b": 3.828, "c": 6.505, "beta": 109.33}, "sites": [["Mn", "4i", 0.1972, 0, 0.3207], ["Ta", "4i", 0.1019, 0, 0.7234], ["O", "4i", 0.05, 0, 0.3623], ["O", "4i", 0.144, 0, 0.0217], ["O", "4i", 0.251, 0, 0.6372], ["O", "4i", 0.371, 0, 0.3021]], "relaxed_in": "r²SCAN+U (U = 1.7 eV on Mn)", "starting_structure": "a calculated one from the Alexandria database"}, "ground_state": {"method": "r²SCAN+U", "program": "dft", "energy_above_hull_meV_per_atom": 23, "magnetic_order": "antiferromagnetic"}, "notes_on_the_results": {"notes": ["The direction of the lowest principal value lies 6° from a.", "The conductivity would be 6% higher without four-phonon scattering, and unchanged in the relaxation-time approximation.", "Our own correction for the longest sound waves, which phono3py's mesh samples poorly, gives 15% of the conductivity.", "The grains' walls are taken to scatter every phonon. The conductivity in grains includes 0.44 W/(m K) of tunnelling, which was calculated again with the walls' scattering added to the modes' widths. The values by axis within one grain include tunnelling.", "Tunnelling isn't calculated again for the mean values without four-phonon scattering and with one isotope of each element, but is held at 0.44 W/(m K).", "By the fitted force constants, the lowest optical mode at Γ is 83 cm⁻¹, moving the atoms mostly along b, with 95% of its kinetic energy on Ta; and the lowest mode of the waves that double the cell, at q = (0, 0, 1/2), is 51 cm⁻¹, moving the atoms mostly along b, with 78% of its kinetic energy on Ta and 16% on O. A mode can be low because its atoms are heavy, so these shares needn't show which atom is held most loosely.", "A separate calculation of its harmonic spectrum, by frozen waves, found no imaginary mode at its own wavevectors.", "The remaining notes are on the crystal's structure and ground state.", "The crystal lies 23 meV per atom above another structure of this formula, one from the Materials Project in space group P-1."]}, "run_times": {"this_property": ["Drawing of randomly displaced supercells: 2 s on 4 vCPUs (AMD EPYC).", "r²SCAN+U single point, 122 runs (spin-polarised): from 18 s (36 atoms, 12 k-points) to 3.1 min (60 atoms, 32 k-points) on 16 vCPUs (Intel Xeon), summing to 97 min.", "PBEsol+U single point, 5 runs (12 atoms, spin-polarised): from 10 s (36 k-points, light settings) to 51 s (270 k-points) on 4 vCPUs (Intel Xeon), summing to 1.8 min.", "PBEsol+U search for the lowest filling of the orbitals, 2 runs (12 atoms, 16 k-points, spin-polarised, light settings): 7 to 11 s each on 4 vCPUs (Intel Xeon).", "PBEsol+U relaxation (12 atoms, 72 k-points, spin-polarised, 6 steps): 12 s on 16 vCPUs (Intel Xeon).", "PBEsol+U single point with band energies, 3 runs (12 atoms, 270 k-points, spin-polarised): from 19 s (bands at 52 k-points) to 37 s (bands at 113 k-points) on 16 vCPUs (Intel Xeon), summing to 81 s.", "PBEsol+U DFPT permittivity and Born charges with their ground state (12 atoms, 120 k-points, further k-points of its own for the field's response, spin-polarised): 52 s on 16 vCPUs (Intel Xeon).", "phono3py and FourPhonon, phonon Boltzmann transport with three-phonon scattering and randomly sampled four-phonon processes, after a fit of force constants to given forces (12 atoms, 546 three-phonon q-points): 4.1 min on 16 vCPUs (Intel Xeon).", "Together these used 28 vCPU-hours."]}}